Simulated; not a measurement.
{"property": "capture of carriers at a defect's level", "host": "monoclinic HfO₂", "formula": "HfO2", "space_group": "P2_1/c", "defect": "Si on a site of Hf next to a vacancy of O", "symbol": "Si_Hf–v_O", "level": "(+1/0)", "lies_on": "site 2 of O's 2 kinds (3 Hf at a mean 2.08 Å in the crystal)", "method": "Every value is calculated by DFT, and not measured, in our plane-wave PAW DFT code. Each is under its method's name: the screened hybrid HSE06; DD-r²SCAN, which is r²SCAN with a share of 1/ε∞ = 0.22 of unscreened exact exchange; the middle-range hybrid HISS; or plain r²SCAN, whose gap is too narrow. The cell has 144 sites, on r²SCAN's lattice, with one mean-value k-point and smooth cutoffs centred on 510 eV (HSE06 and HISS) and 540 eV (DD-r²SCAN and r²SCAN). Each charge's start came from a search of many sites, shapes and spins in r²SCAN and HSE06, on an earlier build. HSE06 relaxed those starts. To find two states that a downhill path joins, one charge's structure is then given the other charge and relaxed. Each method relaxed both states at those spins, and followed each along the line through the minima, with closed shells kept unpolarised. Lower electronic states were searched for at both minima's structures, and not at the other points. The points take a looser SCF tolerance than the default, which moved a test's energy by under 0.2 meV. Where the carrier leaves its orbital on the defect, the difference of the two curves is extended as a straight line. Levels have Kumagai and Oba's correction (Phys. Rev. B 89, 195205), and count from that method's own band edges. The ions beyond the cell are added, as a second vibration that a point charge displaces, to the relaxation energies, Huang–Rhys factors, light, barriers and cross-sections. Cross-sections follow Alkauskas, Yan and Van de Walle (Phys. Rev. B 90, 075202), on each method's anharmonic curves. All take HSE06's electron–phonon coupling with the bands within 26 meV of the edge, uncorrected for the cell's charge, and a point charge's Sommerfeld factor at HSE06's harmonic mean mass. That analysis is by our own code. There is no spin–orbit coupling, dispersion term, vibrational entropy or narrowing of the gap by vibrations.", "lab_check": {"result": "This kind missed most of the marks that were set before it was compared with measurements. Only its levels passed. The figures are HSE06's, mostly for Si, Ge and GaN, and no gate oxide or silicon nitride was checked.", "levels": "Passed in HSE06 and DD-r²SCAN, and missed in the other two. 55 of 57 were found, and missed by 0.13 eV on average (10% of the gap), and by up to 0.67. DD-r²SCAN's missed by 0.13, HISS's by 0.18 and r²SCAN's by 0.28. Differences within a host missed by 0.14 eV, which is 90% of their mean size, though those over 0.2 eV had the right sign in 93% of pairs. The only three in oxides (Ga₂O₃ and ZnO) were all about 0.4 eV too shallow (34 to 71% of their depth). HSE06's gaps of GaN and AlN are 8% too narrow, and the other hybrids' 5 to 16% too wide. Oxides' gaps may be further off.", "relaxation_energies": "Missed. 20 were too large by 0.17 eV on average (53% of the measured mean), as an offset and not a factor, and the other hybrids' were larger still. In GaN about 0.07 eV of that comes from how the measured ones are defined. Changes within a host were good to 28%, and those over 0.1 eV had the right sign in 96% of pairs. Ten phonon energies were 37% too low, largely as they leave out the ions beyond the cell.", "light": "Missed. All 16 energies were too low, by 0.45 eV on average (17%; DD-r²SCAN's missed by 12% and HISS's by 11%) and by up to 1.3 in ZnO, though changes over 0.2 eV within a host all had the right sign. Ten widths in GaN were within 11% on average, but their order was unreliable.", "cross_sections": "Missed badly. 30 of 44 got a value. The 16 that release under three times their relaxation energy were off by a median factor of 10, and by up to 10⁵. The other 14 were off by a median factor of about 6,000, and by up to 10¹⁰ or more, nearly all too low, as were all 7 at attractive centres.", "barriers": "Missed. The cross-sections' own had a value for only 11, which missed by 0.02 eV on average, or as much as their size. Of the 16 classical barriers on the curves, 8 were under 0.1 eV, and the rest were 0.12 to 2.3 eV. So a high barrier or a small cross-section here doesn't show that the real capture is slow."}, "known_error": "A random sample, of 69 levels of 25 defects, was repeated in HSE06 in a cell about twice as large, at one k-point. In gaps over 2 eV the levels moved by 0.3% of the gap on average, the relaxation energies by 1.5% of their mean and the barriers by 5% of theirs. In narrower gaps those were 1.3%, 7% and 27%, the last mostly in a few cases. Cross-sections typically moved under twofold, but at worst by over 10⁵ (in Ge). By the later, fuller set of those repeats, about one in nine distances between the minima, and one in seven Huang–Rhys factors, moved by 10% or more. Searching 26 crossings in all coordinates changed their barriers by about 20% of their mean, and lowered 5 by over 0.1 eV. In a small cell, VASP's HSE06 repeated 172 sums of the two relaxation energies to 0.3% of their mean in the wider gaps, and to 0.5% in the narrower. In one more it ended in another electronic state, and was 55% higher. A barrier that rests on an extended curve is rough. Searching 61 defects again, with three times the random moves, found a lower state at 7 of their 183 stable charges (4%).", "definitions": "Q is the mass-weighted distance along the straight line from the higher charge's minimum (x = 0) to the lower's (x = 1). A charge's relaxation energy is its energy at the other's structure above its own minimum. Its phonon energy is from the cell's curvature along Q about that minimum, and its Huang–Rhys factor counts the phonons in its relaxation. A barrier on the curves is the least classical energy at which the two states meet, with the carrier at its band's edge. Tunnelling or a crossing off the line can make a real activation energy far lower, and a repulsive centre's field adds to it. Marcus's is (released − λ)²/4λ, for the mean relaxation energy λ, where the two are within twofold. A capture is inverted if it releases more than the final charge's relaxation energy. Light's energies are vertical ones, between the level and that band's edge. They're given where they lie in the gap and both charges keep the carrier on the defect, and don't show that it glows. A width is at half height, for a Gaussian. It takes one vibration along the line for all those in the cell, and so is narrower than they would give wherever soft and stiff ones both take part. A cross-section is for direct capture by many phonons alone, into one final structure, and is the coefficient over √(3kT/m), with the density-of-states mass. It leaves out capture through excited or hydrogen-like states, other vibrations, Auger capture and light, so a real one can be far larger. The carrier is taken to be in its band, though many oxides trap holes by themselves. A host's atom between the sites, with an empty site beside it, has sometimes just swung aside by about 1 Å, with its bonds whole. A small v is a vacancy.", "notes_with_values_in_HSE06_unless_they_name_another_method": ["In this host HSE06 traps a hole with no defect, about 0.11 eV from its band's edge. So a defect binds one only by as much as its level is deeper than that.", "Some of these results are doubtful; see the notes after them."], "band_gap_eV": {"HSE06": 5.72, "DD-r²SCAN": 6.58, "HISS": 6.58, "r²SCAN": 4.59}, "level_above_valence_band_eV": {"HSE06": 3.37, "DD-r²SCAN": 3.93, "HISS": 4.06, "r²SCAN": 2.65}, "distance_between_the_minima_u½Å": {"HSE06": 3.51, "DD-r²SCAN": 3.34, "HISS": 3.49, "r²SCAN": 3.23}, "longest_move_of_an_atom_Å": {"HSE06": 0.38, "DD-r²SCAN": 0.34, "HISS": 0.36, "r²SCAN": 0.33}, "part_of_each_relaxation_energy_from_ions_beyond_the_cell_eV": 0.28, "states": [{"charge": 1, "net_spin_μB": 1, "structure_in_HSE06": "One Si lies 0.55 Å from a 7-fold site of Hf, with 3 O at 1.66 to 1.70 Å. A 3-fold site of O is empty, 2.25 Å from the Si.", "relaxation_energy_eV": {"HSE06": 1.48, "DD-r²SCAN": 1.53, "HISS": 1.61, "r²SCAN": 1.37}, "phonon_energy_meV": {"HSE06": 27, "DD-r²SCAN": 29, "HISS": 29, "r²SCAN": 29}, "Huang_Rhys_factor": {"HSE06": 47.0, "DD-r²SCAN": 46.0, "HISS": 49.0, "r²SCAN": 42.0}}, {"charge": 0, "net_spin_μB": 0, "structure_in_HSE06": "One Si lies 0.67 Å from a 7-fold site of Hf, with 3 O at 1.70 to 1.81 Å. A 3-fold site of O is empty, 1.92 Å from the Si.", "relaxation_energy_eV": {"HSE06": 1.52, "DD-r²SCAN": 1.53, "HISS": 1.63, "r²SCAN": 1.35}, "phonon_energy_meV": {"HSE06": 33, "DD-r²SCAN": 34, "HISS": 35, "r²SCAN": 33}, "Huang_Rhys_factor": {"HSE06": 41.0, "DD-r²SCAN": 40.0, "HISS": 42.0, "r²SCAN": 36.0}}], "electron_capture": {"reaction": "Si_Hf–v_O(+1) + e⁻ → Si_Hf–v_O(0)", "centre": "attractive", "energy_released_eV": {"HSE06": 2.35, "DD-r²SCAN": 2.65, "HISS": 2.51, "r²SCAN": 1.93}, "barrier_on_the_curves_eV": {"r²SCAN": 0.08}, "Marcus's_barrier_eV": {"HSE06": 0.12, "DD-r²SCAN": 0.21, "HISS": 0.12, "r²SCAN": 0.06}, "emitted_light_eV": {"HSE06": 0.83, "DD-r²SCAN": 1.13, "HISS": 0.88, "r²SCAN": 0.59}, "its_width_at_0_K_eV": {"HSE06": 0.54, "DD-r²SCAN": 0.55, "HISS": 0.56}, "absorbed_light_that_frees_the_carrier_eV": {"HSE06": 3.83, "DD-r²SCAN": 4.18, "HISS": 4.13, "r²SCAN": 3.31}, "doubts_on_the_cross_section": "With the coupling at Si_Hf–v_O(+1) instead, HSE06 gives 4.1e-16 cm². A value over 2.7e-14 cm² passes what s-wave scattering allows at 300 K, so it only shows that the capture is very fast.", "direct_multiphonon_cross_section_at_300_K_cm²": {"HSE06": 1.6e-14, "DD-r²SCAN": 8.3e-16, "HISS": 1.3e-14, "r²SCAN": 7.9e-14}, "its_range_among_the_hybrids_in_decades": 1.3, "in_HSE06": {"coupling_eV_per_u½Å": 0.046, "coupling_taken_at": "Si_Hf–v_O(0)", "Sommerfeld_factor_at_300_K": 10.0, "coefficient_at_300_K_cm³_per_s": 1.5e-07, "cross_section_cm²": {"150 K": 1.1e-14, "450 K": 2.4e-14}, "its_activation_energy_near_300_K_eV": 0.02}}, "hole_capture": {"reaction": "Si_Hf–v_O(0) + h⁺ → Si_Hf–v_O(+1)", "centre": "neutral", "energy_released_eV": {"HSE06": 3.37, "DD-r²SCAN": 3.93, "HISS": 4.06, "r²SCAN": 2.65}, "Marcus's_barrier_eV": {"HSE06": 0.58, "DD-r²SCAN": 0.94, "HISS": 0.92, "r²SCAN": 0.31}, "emitted_light_eV": {"HSE06": 1.89, "DD-r²SCAN": 2.4, "HISS": 2.45, "r²SCAN": 1.28}, "its_width_at_0_K_eV": {"HSE06": 0.56, "DD-r²SCAN": 0.58, "HISS": 0.6, "r²SCAN": 0.55}, "absorbed_light_that_frees_the_carrier_eV": {"HSE06": 4.89, "DD-r²SCAN": 5.45, "HISS": 5.69, "r²SCAN": 4.0}, "doubts_on_the_cross_section": "With the coupling at Si_Hf–v_O(0) instead, HSE06 gives under 1e-24 cm².", "direct_multiphonon_cross_section_at_300_K_cm²": {"HSE06": 4.2e-23, "DD-r²SCAN": "under 1e-24", "HISS": "under 1e-24", "r²SCAN": 1.6e-19}, "in_HSE06": {"coupling_eV_per_u½Å": 0.0046, "coupling_taken_at": "Si_Hf–v_O(+1)", "Sommerfeld_factor_at_300_K": 1.0, "coefficient_at_300_K_cm³_per_s": 2.8e-16, "cross_section_cm²": {"150 K": 3.3e-24, "450 K": 5.5e-22}, "its_activation_energy_near_300_K_eV": 0.14}}, "agreement_between_methods": {"the_level_lies": {"in the gap's upper half": "HSE06, DD-r²SCAN, HISS and r²SCAN"}, "the_lower_barrier_on_the_curves_is": {"the electron's": "HSE06, DD-r²SCAN, HISS and r²SCAN"}, "the_electron's_capture_is": {"inverted": "HSE06, DD-r²SCAN, HISS and r²SCAN"}, "the_hole's_capture_is": {"inverted": "HSE06, DD-r²SCAN, HISS and r²SCAN"}, "range_of_λ_among_the_hybrids_as_percent_of_its_mean": 8}, "atoms_in_HSE06": {"orbital_that_takes_the_carrier": "By Löwdin's projections at x = 0.5 and one k-point, which can make like atoms differ, it has 53% on Si1 (mostly p), 8% on Hf2 (mostly d), 6% on O2 (mostly p) and 6% on O1 (mostly p), and 1% on the half of the atoms that is furthest from the defect.", "bonds_and_near_distances_that_change_most_Å_from_+1_to_0": ["Hf2–Si1 3.291 → 2.893", "Hf1–Si1 4.412 → 4.052", "Hf3–O2 2.188 → 2.055", "Hf2–Hf1 3.756 → 3.633", "O3–Si1 1.704 → 1.815", "Hf5–O4 2.369 → 2.272", "Hf4–O5 2.184 → 2.114", "Hf4–O11 2.059 → 2.116", "Hf2–O10 2.027 → 2.078"], "shortest_distances_between_a_vacancy's_neighbours_Å": ["Hf–Si 3.29 → 2.89 (3.31 in the perfect crystal)", "Hf–Hf 3.76 → 3.63 (3.41 in the perfect crystal)", "Hf–Si 4.41 → 4.05 (3.91 in the perfect crystal)"], "columns": "atom | place at x = 0, in Å from the defect's middle | move to x = 1, in Å | moments at x = 0 and 1, in μB | Bader charges likewise", "nearest_atoms": ["Si1 | -0.81 0.78 -0.01 | 0.32 -0.15 0.14 | 0.55 0.00 | 2.49 1.91", "O1 | 0.16 1.82 -0.87 | 0.00 0.01 0.00 | 0.07 0.00 | -1.55 -1.54", "O2 | -0.10 0.96 1.52 | 0.12 0.22 0.16 | 0.07 0.00 | -1.54 -1.53", "O3 | -2.26 1.41 0.61 | 0.15 -0.11 -0.01 | 0.04 0.00 | -1.55 -1.53", "Hf1 | 2.08 -2.46 -0.81 | -0.04 0.06 0.03 | 0.02 0.00 | 2.74 2.73", "Hf2 | 1.60 -0.07 2.06 | -0.02 -0.03 -0.05 | 0.03 0.00 | 2.75 2.67", "O5 | -2.09 1.41 -1.97 | -0.06 0.05 -0.10 | 0.02 0.00 | -1.38 -1.36", "O6 | 1.20 -1.54 -2.45 | 0.02 -0.04 -0.05 | 0.01 0.00 | -1.37 -1.37", "O7 | -2.09 -1.34 1.00 | -0.04 -0.06 0.01 | 0.03 0.00 | -1.36 -1.36", "O8 | 0.25 -3.28 -0.90 | -0.01 -0.02 -0.02 | 0.00 0.00 | -1.37 -1.37", "O9 | 0.37 -1.59 2.58 | -0.02 0.00 0.02 | 0.00 0.00 | -1.37 -1.38", "Hf3 | -1.35 2.52 2.40 | 0.00 0.01 -0.01 | 0.01 0.00 | 2.78 2.77", "Hf4 | -3.13 2.90 -0.75 | 0.06 -0.07 0.02 | 0.00 0.00 | 2.78 2.79", "O10 | 2.21 1.34 3.37 | 0.00 -0.01 -0.01 | 0.00 0.00 | -1.39 -1.40", "Hf5 | 3.76 -2.75 2.35 | -0.01 0.01 -0.01 | 0.00 0.00 | 2.77 2.77", "O11 | -4.31 4.40 0.02 | 0.01 -0.03 0.01 | 0.00 0.00 | -1.36 -1.37"]}, "curves_in_HSE06": {"columns": "x | Q in u½Å | the cell's energy in eV above its own minimum, of Si_Hf–v_O(+1) | of Si_Hf–v_O(0). Brackets mark a point that the curve leaves out, as one charge's electrons are changing their state there or before it, and a dash one that wasn't obtained.", "points": ["-1.44 | -5.08 | 2.631 | –", "-1.09 | -3.83 | 1.422 | (4.101)", "-0.73 | -2.57 | 0.615 | 3.070", "-0.35 | -1.25 | 0.140 | 2.065", "0.00 | 0.00 | 0.000 | 1.231", "0.25 | 0.88 | 0.069 | 0.739", "0.50 | 1.76 | 0.281 | 0.351", "0.75 | 2.64 | 0.651 | 0.094", "1.00 | 3.51 | 1.198 | 0.000", "1.31 | 4.60 | 2.151 | 0.167", "1.58 | 5.56 | 3.245 | 0.622", "1.85 | 6.52 | 4.574 | 1.419", "2.13 | 7.49 | (5.919) | 2.618"]}, "host_crystal": {"primitive_cell_Å": ["5.1136 0.0000 -0.0068", "0.0000 5.1816 0.0000", "-0.8647 0.0000 5.2237"], "supercell_matrix": [[-1, 2, -1], [1, 2, 1], [2, -1, -1]], "nearest_image_Å": 12.4, "means_over_directions_in_r²SCAN": {"optical_permittivity": 4.55, "static_permittivity": 17.6, "mean_longitudinal_optical_phonon_meV": 83}, "masses_of_one_band_and_valley_in_HSE06": {"electron": {"density_of_states": 1.6, "harmonic_mean": 1.3}, "hole": {"density_of_states": 3.1, "harmonic_mean": 2.7}}}, "notes_on_the_results": {"notes_with_values_in_HSE06_unless_they_name_another_method": ["This Si_Hf–v_O(+1) lies 0.39 eV above the lowest that was found at that charge, and so is metastable. The level between the two charges' lowest states is at 3.76 eV from the valence band's edge.", "Si_Hf–v_O(+1) is never the lowest charge (a negative U), by at least 0.26 eV: +2 and 0 are equal at 4.02 eV from the valence band's edge."]}, "run_times": ["HSE06 relaxation and search for lower electronic states in our DFT code, 4 runs (143 atoms): 34 to 37 s each on one H100.", "HSE06 in our DFT code: both charges' relaxations, the points of both curves, and the searches for lower electronic states (143 atoms): 229 s on one H100.", "HSE06 relaxation of the perfect supercell, and band edges in the primitive cell, in our DFT code (144 atoms): 19 s on one H200.", "HSE06 electron–phonon couplings with the band edges in our DFT code (143 atoms): 158 s on one H100.", "DD-r²SCAN in our DFT code: both charges' relaxations, the points of both curves, and the searches for lower electronic states (143 atoms): 312 s on one H100.", "DD-r²SCAN relaxation of the perfect supercell, and band edges in the primitive cell, in our DFT code (144 atoms): 17 s on one H200.", "HISS in our DFT code: both charges' relaxations, the points of both curves, and the searches for lower electronic states (143 atoms): 293 s on one H100.", "HISS relaxation of the perfect supercell, and band edges in the primitive cell, in our DFT code (144 atoms): 49 s on one H200.", "r²SCAN in our DFT code: both charges' relaxations, the points of both curves, and the searches for lower electronic states (143 atoms): 1,535 s on 32 vCPUs (Intel Xeon 6975P-C).", "r²SCAN relaxation of the perfect supercell, and band edges in the primitive cell, in our DFT code (144 atoms): 20 s on 32 vCPUs (AMD EPYC)."]}